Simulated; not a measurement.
{"formula": "Zr2Co3Ga4", "space_group": "Fmmm", "property": "plasma frequency and Fermi velocity", "method": {"name": "r²SCAN", "program": "The DFT code and BoltzTraP2 26.3.1", "known_error": "In our tests on 28 metals, its plasma frequencies missed the measured ones by 13% in the median and were mostly too high, most of all in the magnets Fe and FeSn, at 1.7 and 2.6 times the measured."}, "notes": ["BoltzTraP2 interpolated the bands from 2443 irreducible k-points. The sums over the Fermi surface are at 300 K, without spin–orbit coupling. The plasma frequency is Drude's, unscreened. All electrons are taken to have one mean free path λ, which isn't calculated. Correlations that make electrons heavier are left out.", "These are the figures of the magnetic order that is given, and can change much with that order.", "The remaining notes are on the crystal's structure and ground state.", "r²SCAN puts the magnetic metals Cr, Fe and Co too low in energy beside many of their compounds, so one that has been made can seem unstable, most of all where that element is among its competing phases.", "r²SCAN can give a metal moments that are too large, or that the real one lacks, and can choose the wrong order."], "caution": "The crystal's structure or ground state is in some doubt; see the notes after the results.", "structure": {"cell": {"a": 5.072, "b": 8.709, "c": 12.073}, "sites": [["Zr", "8i", 0, 0, 0.3776], ["Co", "4a", 0, 0, 0], ["Co", "8e", 0.25, 0.25, 0], ["Ga", "16m", 0, 0.1665, 0.1628]], "relaxed_in": "r²SCAN", "starting_structure": "a calculated one from the Alexandria database"}, "values": {"plasma_frequency_eV": 2.69, "rms_fermi_velocity_1e5_m_per_s": 2.63, "resistivity_times_mean_free_path_1e-16_ohm_m2": 20.5, "lowest_plasma_frequency_eV": 2.07, "highest_plasma_frequency_eV": 3.18, "resistivity_times_mean_free_path_along_best_axis_1e-16_ohm_m2": 16.3, "resistivity_times_mean_free_path_along_worst_axis_1e-16_ohm_m2": 30.4}, "ground_state": {"method": "r²SCAN", "program": "dft", "energy_above_hull_meV_per_atom": 112, "magnetic_order": "antiferromagnetic"}, "notes_on_the_results": {"notes": ["The plasma frequency is 3.18 eV along a, 2.70 along c and 2.07 along b, with a root mean square of 2.69. On their own k-mesh, these sums have 0.59 states per eV and atom at the Fermi level.", "The resistivity times λ is 16.3 × 10⁻¹⁶ Ω m² along a, 19.1 along c and 30.4 along b, with a harmonic mean of 20.5.", "The remaining notes are on the crystal's structure and ground state.", "In its magnetic order, a distortion shifts atoms by up to 0.01 Å, which is averaged out in the structure that is given."]}, "run_times": {"this_property": ["r²SCAN single point with band energies, 16 runs (18 atoms, 360 k-points, spin-polarised): from 66 s (bands at 144 k-points) to 6.2 min (bands at 320 k-points) on 16 vCPUs, summing to 42 min.", "BoltzTraP2, band interpolation and Boltzmann transport, 5 runs (18 atoms, 22 bands): from 7 s (66 irreducible k-points) to 65 s (2,443 irreducible k-points) on 4 vCPUs (AMD EPYC), summing to 1.8 min.", "Together these used 11 vCPU-hours."]}}